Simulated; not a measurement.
{"formula": "Au4ICl3", "space_group": "Cmm2", "property": "band gap", "method": {"name": "HSE06, without phonons or spin–orbit coupling, but for the values that name the coupling", "program": "dft", "known_error": "In our tests on 150 semiconductors to which it gave 1 to 4 eV, HSE06 missed the measured gap by 0.3 eV on average, and was up to about 1 eV too narrow in ionic ones."}, "notes": ["The change that spin–orbit coupling makes to the gap is from HSE06 made self-consistent with it.", "In our tests on 16 gaps under 4 eV, HSE06 with the coupling was 0.2 eV narrower than measured on average, and it can be 1 eV narrower in an ionic crystal."], "values": {"band_gap_eV": 2.52, "gap_type": "direct", "valence_top_at": "Γ", "conduction_bottom_at": "Γ", "least_direct_gap_eV": 2.52, "band_gap_with_spin_orbit_eV": 2.45, "least_direct_gap_with_spin_orbit_eV": 2.45}, "structure": {"cell": {"a": 5.943, "b": 6.04, "c": 11.675}, "sites": [["Au", "4d", 0.2513, 0, 0], ["Au", "4e", 0, 0.2511, 0.4663], ["I", "2a", 0, 0, 0.8182], ["Cl", "2a", 0, 0, 0.315], ["Cl", "2b", 0, 0.5, 0.159], ["Cl", "2b", 0, 0.5, 0.6196]], "relaxed_in": "r²SCAN+rVV10", "starting_structure": "a calculated one from the Open Quantum Materials Database"}, "ground_state": {"method": "r²SCAN+rVV10", "program": "dft", "energy_above_hull_meV_per_atom": 28, "band_gap_eV": 1.79, "band_gap_with_spin_orbit_eV": 1.74, "magnetic_order": "none"}, "run_times": {"this_property": ["HSE06 single point with band energies (8 atoms, 50 k-points, bands at 6 k-points): 21 s on 16 vCPUs (AMD EPYC).", "HSE06 single point (8 atoms, 16 k-points): 7 s on 16 vCPUs (Intel Xeon).", "HSE06+SOC single point (8 atoms, 16 k-points): 28 s on 16 vCPUs (Intel Xeon).", "Together these used 15 vCPU-minutes."]}}